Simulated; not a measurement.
{"formula": "Li2LaTcN4", "space_group": "Pmn2_1", "property": "spin–orbit splittings at the band edges", "method": {"name": "r²SCAN with spin–orbit coupling", "program": "dft", "known_error": "In our tests on 11 semiconductors with no atom heavier than tellurium, r²SCAN's split-off energies were typically 5% under the measured ones (in Carrier and Wei, arXiv:cond-mat/0403409), while its gaps are usually too narrow, and its spin splittings have had only one test against measurement (Sakano et al., arXiv:1205.3005)."}, "notes": ["The bands, and so the gap, were made self-consistent with spin–orbit coupling, with no atom moved.", "Coordinates of k are in the reciprocal axes of the conventional cell.", "The remaining notes are on the crystal's structure and ground state.", "The gap in r²SCAN is typically 20 to 30% too narrow, by our tests."], "values": {"r²SCAN_gap_without_the_coupling_eV": 2.2, "r²SCAN_gap_with_the_coupling_eV": 2.2, "valence_top_at": "zone-boundary point k = (0, 0.5, 0)", "conduction_bottom_at": "near k = (0, 0.49, 0.39)", "valence_spin_splitting_meV": 0, "valence_spin_splitting_coefficient_α_eV_Å": "under 0.05", "conduction_spin_splitting_meV": 1}, "structure": {"cell": {"a": 7.673, "b": 5.203, "c": 5.177}, "sites": [["Li", "4b", 0.2464, 0.2089, 0], ["La", "2a", 0, 0.2279, 0.4962], ["Tc", "2a", 0, 0.7, 0.0113], ["N", "2a", 0, 0.356, 0.9638], ["N", "2a", 0, 0.735, 0.3578], ["N", "4b", 0.1928, 0.8417, 0.8748]], "relaxed_in": "r²SCAN", "starting_structure": "a calculated one from the Alexandria database"}, "ground_state": {"method": "r²SCAN", "program": "dft", "energy_above_hull_meV_per_atom": 0, "magnetic_order": "none"}, "notes_on_the_results": {"notes": ["Without the coupling, neither edge is a threefold level that lies clear of the other bands, so no split-off energy is given.", "Spins at the valence edge: the band's two branches lie within 1 meV of each other. Near the zone-boundary point k = (0, 0.5, 0) they have no splitting that is linear in k, or one with a coefficient under 0.05 eV Å. The fit gives about 0.029, which is too small to be resolved here.", "Spins at the conduction edge: the band's two branches lie within 1 meV of each other. The edge lies 0.136 Å⁻¹ from the zone-boundary point k = (0, 0.5, 0.5), where time reversal makes them meet, and 52 meV lower than the band there. That is more than the splitting, so the edge has been moved by something else, and no linear coefficient describes it."]}, "run_times": {"this_property": ["r²SCAN+SOC single point with band energies (16 atoms, 54 k-points, with a search for the band edges over many further k-points): 79 s on 16 vCPUs (AMD EPYC)."]}}